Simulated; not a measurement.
{"formula": "V6RhIr", "space_group": "Pm-3", "property": "orbital make-up of the electronic states", "method": {"name": "r²SCAN, with Löwdin's projections of the states", "program": "our DFT code", "known_error": "In our tests on 61 crystals, our DFT code and VASP agreed within 0.05 eV on a centre and 1 point on a share nine times in ten, but another choice of orbitals often changes a share by 10 to 60% of itself, and typically moves a centre by 0.1 eV, or by 0.3 for an early metal's d and 0.7 for a metal's p."}, "notes": ["Our DFT code projects the states on free atoms' orbitals, made orthogonal by Löwdin's method, and our own script averages over energy, so counts and shares are approximate.", "A shell's centre is the mean energy of the middle 80% of its filled states, over all its element's atoms, and its marks are the means around their 10% and 90% points. Its count includes its share of the bonds, so a formally empty shell has one too.", "Energies are from the Fermi level, and states are counted down to −12 eV, or −17 for V 3d. A shell may have gaps between its marks, so its centre is a mean and needn't be a level. Weight in a distant band can pull a mark far out, and the centre too.", "Densities of states are of both spins, and are converged to about 5%, except beside narrow peaks and in dips. Those at the Fermi level are averaged over about 0.1 eV, so beside a steep edge they take in its tail.", "The rest of the states lies in shells that aren't named, such as most elements' outer s, or in no orbital, as between the atoms. Most metals' empty p shells aren't projected on, so their neighbours' counts and shares take in part of that weight.", "These states are calculated without spin–orbit coupling, which would split Ir 5d."], "structure": {"cell": {"a": 4.752}, "sites": [["V", "6f", 0.25, 0, 0.5], ["Rh", "1a", 0, 0, 0], ["Ir", "1b", 0.5, 0.5, 0.5]], "relaxed_in": "r²SCAN", "starting_structure": "a calculated one from the Open Quantum Materials Database"}, "values": {"filled_shells": {"V 3d": {"electrons_per_atom": 3.9, "centre_eV": -1.93, "lower_mark_eV": -4.5, "upper_mark_eV": -0.6}, "Rh 4d": {"electrons_per_atom": 8.2, "centre_eV": -3.79, "lower_mark_eV": -4.8, "upper_mark_eV": -2.0}, "Ir 5d": {"electrons_per_atom": 7.8, "centre_eV": -4.09, "lower_mark_eV": -5.0, "upper_mark_eV": -2.1}}, "states_at_the_fermi_level_per_eV_per_atom": 0.48, "mean_states_per_eV_per_atom_in_ranges_from_the_fermi_level": {"−1.5 to 0 eV": 1.12, "−0.3 to 0 eV": 0.49, "0 to 0.3 eV": 0.9, "0 to 1.5 eV": 1.11}, "shares_at_the_fermi_level_percent": {"V 3d": 79, "Rh 4d": 7, "Ir 5d": 4, "the rest": 10}, "states_at_the_fermi_level_per_eV_per_atom_of_its_element": {"V 3d": 0.51, "Rh 4d": 0.25, "Ir 5d": 0.16}}, "ground_state": {"method": "r²SCAN", "program": "our DFT code", "energy_above_hull_meV_per_atom": 1, "magnetic_order": "none"}, "notes_on_the_results": {"notes": ["Within 1.5 eV of the Fermi level the density of states, per eV and atom and averaged over about 0.1 eV, is highest (2.19) at the lower end of that range. Within 1.5 eV of the Fermi level it is lowest (0.45) at −0.10 eV."]}, "run_times": {"this_property": ["Our DFT code, r²SCAN single point with density of states (8 atoms, 8×8×8 k-mesh, 14×14×14 k-mesh for the density of states): 29 s on 4 vCPUs (AMD EPYC)."]}}